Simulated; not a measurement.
{"formula": "Sc4Au2O", "space_group": "I4/mmm", "property": "relaxed structure and formation energy", "method": {"name": "r²SCAN", "program": "our DFT code", "known_error": "On alloys and other crystals with few anions or none in our tests, it missed measured formation enthalpies by 0.05 eV per atom and volumes by 1.5% on average. Its competing phases and elements may have used any of our builds. Put on one zero, their energies agreed within 0.13 meV per atom in nine of ten, but about one magnetic run in fifty ended in another state."}, "notes": ["A learned potential took the relaxation's first steps, and DFT finished it. No distortion of lower symmetry was looked for, except any that an order of spins or orbitals brings, so the crystal may be unstable against one.", "The values with spin–orbit coupling rest on a further run, with no atom moved and the spins started along c. All the others leave it out. In our tests on six compounds, our DFT code and VASP differed by 0.01 eV per atom on average in the coupling's effect on the formation energy.", "The hull is built from a list of measured and predicted phases of these elements, in the same method. Most of those were relaxed by a learned potential and then loosely by DFT, which in a few left the potential's cell as it was.", "In our tests the cohesive energies of 22 transition metals missed by 0.4 eV per atom on average, and a compound carries its elements' errors in proportion.", "The states at the Fermi level are averaged over about 0.1 eV.", "A label such as Sc1 counts that element's sites, in the structure's order.", "The formation energy is relative to hcp Sc (ferromagnetic in r²SCAN, unlike the real metal; the moments lower that metal by about 40 meV per Sc atom), fcc Au and O₂ molecules.", "Our list of phases has no other structure of this formula, so none was compared."], "caution": "Some of these results are doubtful; see the notes after them.", "values": {"formation_energy_eV_per_atom": -1.432, "energy_above_hull_meV_per_atom": 90, "cohesive_energy_eV_per_atom": 5.12, "band_gap_eV": 0.0, "states_at_fermi_level_per_eV_per_atom": 0.98, "unenhanced_sommerfeld_coefficient_mJ_per_K2_per_mol_of_atoms": 2.3, "density_g_per_cm3": 7.56, "volume_Å3_per_atom": 18.5, "magnetic_order": "ferromagnetic", "kind_of_order_is_decided_in_this_method": false, "net_moment_μB_per_formula_unit": 0.55, "formation_energy_with_spin_orbit_eV_per_atom": -1.471, "band_gap_with_spin_orbit_eV": 0.0, "dimensions_of_bonding": 3, "is_polar": false, "nearest_neighbours_Å": {"Sc–O": 2.16, "Sc–Au": 2.65}, "neighbours": {"Sc1": "2 O at 2.16 Å (180° apart), 4 Au at 2.83 Å and 8 Sc (4 at 3.05 and 4 at 3.28 Å)", "Sc2": "1 O at 2.47 Å, 5 Au (1 at 2.65 and 4 at 3.12 Å) and 8 Sc (4 at 3.28 and 4 at 3.65 Å)", "Au": "9 Sc (1 at 2.65, 4 at 2.83 and 4 at 3.12 Å)", "O": "6 Sc (4 at 2.16 and 2 at 2.47 Å) [OSc₆ octahedron, uneven bonds]"}, "shortest_distances_of_other_pairs_Å": {"Au–Au": 3.65}, "lowest_mixture_of_other_formulas": [{"formula": "Sc3AuO", "space_group": "I4/mcm", "share_of_atoms": 0.714, "formation_energy_eV_per_atom": -1.787, "structure_is_from": "OQMD"}, {"formula": "ScAu", "space_group": "Cmcm", "share_of_atoms": 0.286, "formation_energy_eV_per_atom": -0.86, "structure_is_by_analogy": true}], "energy_above_that_mixture_meV_per_atom": 90}, "structure": {"cell": {"a": 4.315, "c": 13.904}, "sites": [["Sc", "4c", 0, 0.5, 0], ["Sc", "4e", 0, 0, 0.1779], ["Au", "4e", 0, 0, 0.3686], ["O", "2a", 0, 0, 0]], "relaxed_in": "r²SCAN", "before_relaxation": {"source": "a calculated one from the Alexandria database", "space_group": "I4/mmm", "cell": {"a": 4.328, "c": 14.092}, "sites": [["Sc", "4c", 0, 0.5, 0], ["Sc", "4e", 0, 0, 0.177], ["Au", "4e", 0, 0, 0.3669], ["O", "2a", 0, 0, 0]]}}, "notes_on_the_results": {"notes": ["The ScAu in the mixture lies 5 meV per atom below a measured form, which is in space group Pm-3m (COD 1510291).", "The magnetic order is undecided, since a rougher run with opposed spins, which are slight within the atomic spheres, ended near or below parallel spins and wasn't followed up. DFT often gives a metal weak moments that the real one lacks, so this one's may not be real.", "Its states at the Fermi level have no value with spin–orbit coupling, since the ground state and the further runs with it and without it don't all have the same net moment, which may or may not be the coupling's doing.", "The moments vanish in a run with spin–orbit coupling, so the magnetic order that is given may exist only without it."]}, "run_times": {"relaxation_and_ground_state": ["The learned potential PET-MAD, first guess at the structure, which DFT may not use (7 atoms): 10 s on 4 vCPUs (Intel Xeon).", "Our DFT code, r²SCAN single point, 11 runs: from 7 s (7 atoms, 64 k-points, spin-polarised) to 27 s (7 atoms, 243 k-points, spin-polarised, light settings) on 4 vCPUs, summing to 3.5 min.", "Our DFT code, r²SCAN single point (14 atoms, 128 k-points, spin-polarised, light settings): 15 s on 16 vCPUs (Intel Xeon).", "Our DFT code, r²SCAN relaxation (7 atoms, 288 k-points, spin-polarised, 6 steps): 13 s on 16 vCPUs (Intel Xeon).", "Our DFT code, r²SCAN single point with band energies (7 atoms, 800 k-points, bands at 172 k-points, spin-polarised): 10 s on 16 vCPUs (AMD EPYC).", "Our DFT code, r²SCAN single point with density of states (7 atoms, 147 k-points, 1,176-point k-mesh for the density of states, spin-polarised): 21 s on 4 vCPUs (Intel Xeon).", "Our DFT code, r²SCAN+SOC single point with density of states (7 atoms, 147 k-points, 1,176-point k-mesh for the density of states): 14 s on 16 vCPUs (AMD EPYC).", "Together these used 30 vCPU-minutes."]}}